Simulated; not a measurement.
{"series": "Core levels after adsorption of Hf(OMe)4 on metals with adsorbed O", "what_changes": "the metal, with its usual cover of O", "about": "These values are gathered from the members' own records, and the series may have further members that aren't given here. A pair of members is compared in the methods that have both. The methods disagree on it if two put it in opposite orders, each by more than any stated margin, and it's otherwise too close to tell if one is within that margin. Signs are counted likewise. A percentage is null where the mean size is within the margin. Agreement between methods doesn't show that they're right.", "quantities": [{"quantity": "Hf 4f7/2 binding energy from the Fermi level, in eV", "methods_and_checks": ["Plane-wave PAW DFT in VASP 6.6.1, as the difference of total energies with and without a core hole, corrected on a surface for the hole's periodic images. Each functional takes the same structure, which r²SCAN+rVV10 in our DFT code relaxed, mostly from a learned potential's proposal. Each element's binding energies are tied to one measured line, so the functionals' agreement on their size shows little, and it's their changes between members that test them. The runs have a frozen core, and on our test molecules r²SCAN's 2p shifts of Al, Si, P and S were on average 6 to 7% larger than all-electron PySCF's, by up to 0.6 eV, and some metals' were off by as large a share or more. A small shift whose initial- and final-state parts nearly cancel can be off by a larger one. A member with unlike atoms of an element gives the sort that its note names. Unless the quantity names an element, that atom can be of another element from one member to the next, as the one that binds comes first. Outside metals each face has its own zero, its vacuum level, so a change of binding energy between faces includes that of their potentials, and spectra wouldn't show it as it stands. Members can differ in their site and coverage, and their own records have the known errors."], "members": [{"member": "Mo(110), with half a layer of O in threefold hollows (2×1)", "note": "4f7/2 of Hf in Hf(OMe)4, bonded to 4 O, and to 2 O of the surface; its sort is unchecked against measurements", "r²SCAN": 16.26, "RPBE": 16.09, "PBEsol": 15.91}, {"member": "Ru(0001), with a quarter layer of O in hcp hollows (2×2)", "note": "4f7/2 of Hf in Hf(OMe)4, bonded to 4 O, and to O and Ru of the surface; its sort is unchecked against measurements", "r²SCAN": 15.5, "RPBE": 15.38, "PBEsol": 15.22}], "agreement": {"margin": 0.1, "all methods": {"on_each_member's_sign": {"agree": 2, "disagree": 0}, "on_each_pair's_order": {"agree": 1, "disagree": 0}}, "RPBE against r²SCAN": {"on_each_member's_sign": {"agree": 2, "disagree": 0}, "on_each_pair's_order": {"agree": 1, "disagree": 0}, "mean_difference": -0.145, "mean_absolute_difference_as_percent_of_the_mean_size": 0.9, "mean_absolute_difference_in_changes_between_members_as_percent_of_their_mean_size": 6.6}, "PBEsol against r²SCAN": {"on_each_member's_sign": {"agree": 2, "disagree": 0}, "on_each_pair's_order": {"agree": 1, "disagree": 0}, "mean_difference": -0.315, "mean_absolute_difference_as_percent_of_the_mean_size": 2.0, "mean_absolute_difference_in_changes_between_members_as_percent_of_their_mean_size": 9.2}}}, {"quantity": "shift from free Hf(OMe)4's Hf bonded to 4 O, in eV", "methods_and_checks": ["Plane-wave PAW DFT in VASP 6.6.1, as the difference of total energies with and without a core hole, corrected on a surface for the hole's periodic images. Each functional takes the same structure, which r²SCAN+rVV10 in our DFT code relaxed, mostly from a learned potential's proposal. Each element's binding energies are tied to one measured line, so the functionals' agreement on their size shows little, and it's their changes between members that test them. The runs have a frozen core, and on our test molecules r²SCAN's 2p shifts of Al, Si, P and S were on average 6 to 7% larger than all-electron PySCF's, by up to 0.6 eV, and some metals' were off by as large a share or more. A small shift whose initial- and final-state parts nearly cancel can be off by a larger one. A member with unlike atoms of an element gives the sort that its note names. Unless the quantity names an element, that atom can be of another element from one member to the next, as the one that binds comes first. Outside metals each face has its own zero, its vacuum level, so a change of binding energy between faces includes that of their potentials, and spectra wouldn't show it as it stands. Members can differ in their site and coverage, and their own records have the known errors."], "members": [{"member": "Mo(110), with half a layer of O in threefold hollows (2×1)", "note": "4f7/2 of Hf in Hf(OMe)4, bonded to 4 O, and to 2 O of the surface; counted from free Hf(OMe)4's Hf bonded to 4 O; its sort is unchecked against measurements", "r²SCAN": -0.17, "RPBE": -0.26, "PBEsol": -0.13}, {"member": "Ru(0001), with a quarter layer of O in hcp hollows (2×2)", "note": "4f7/2 of Hf in Hf(OMe)4, bonded to 4 O, and to O and Ru of the surface; counted from free Hf(OMe)4's Hf bonded to 4 O; its sort is unchecked against measurements", "r²SCAN": -0.82, "RPBE": -0.85, "PBEsol": -0.68}], "agreement": {"margin": 0.1, "all methods": {"on_each_member's_sign": {"agree": 2, "disagree": 0}, "on_each_pair's_order": {"agree": 1, "disagree": 0}}, "RPBE against r²SCAN": {"on_each_member's_sign": {"agree": 2, "disagree": 0}, "on_each_pair's_order": {"agree": 1, "disagree": 0}, "mean_difference": -0.06, "mean_absolute_difference_as_percent_of_the_mean_size": 12.1, "mean_absolute_difference_in_changes_between_members_as_percent_of_their_mean_size": 9.2}, "PBEsol against r²SCAN": {"on_each_member's_sign": {"agree": 2, "disagree": 0}, "on_each_pair's_order": {"agree": 1, "disagree": 0}, "mean_difference": 0.09, "mean_absolute_difference_as_percent_of_the_mean_size": 18.2, "mean_absolute_difference_in_changes_between_members_as_percent_of_their_mean_size": 15.4}}}, {"quantity": "O 1s binding energy from the Fermi level, in eV", "methods_and_checks": ["Plane-wave PAW DFT in VASP 6.6.1, as the difference of total energies with and without a core hole, corrected on a surface for the hole's periodic images. Each functional takes the same structure, which r²SCAN+rVV10 in our DFT code relaxed, mostly from a learned potential's proposal. Each element's binding energies are tied to one measured line, so the functionals' agreement on their size shows little, and it's their changes between members that test them. The runs have a frozen core, and on our test molecules r²SCAN's 2p shifts of Al, Si, P and S were on average 6 to 7% larger than all-electron PySCF's, by up to 0.6 eV, and some metals' were off by as large a share or more. A small shift whose initial- and final-state parts nearly cancel can be off by a larger one. A member with unlike atoms of an element gives the sort that its note names. Unless the quantity names an element, that atom can be of another element from one member to the next, as the one that binds comes first. Outside metals each face has its own zero, its vacuum level, so a change of binding energy between faces includes that of their potentials, and spectra wouldn't show it as it stands. Members can differ in their site and coverage, and their own records have the known errors."], "members": [{"member": "Mo(110), with half a layer of O in threefold hollows (2×1)", "note": "1s of O in Hf(OMe)4, bonded to C and Hf, and to 2 Mo of the surface; its sort is unchecked against measurements", "r²SCAN": 531.47, "RPBE": 531.45, "PBEsol": 531.6}, {"member": "Ru(0001), with a quarter layer of O in hcp hollows (2×2)", "note": "1s of O in Hf(OMe)4, bonded to C and Hf, and to Ru of the surface; its sort is unchecked against measurements", "r²SCAN": 530.86, "RPBE": 530.9, "PBEsol": 531.04}], "agreement": {"margin": 0.1, "all methods": {"on_each_member's_sign": {"agree": 2, "disagree": 0}, "on_each_pair's_order": {"agree": 1, "disagree": 0}}, "RPBE against r²SCAN": {"on_each_member's_sign": {"agree": 2, "disagree": 0}, "on_each_pair's_order": {"agree": 1, "disagree": 0}, "mean_difference": 0.01, "mean_absolute_difference_as_percent_of_the_mean_size": 0.0, "mean_absolute_difference_in_changes_between_members_as_percent_of_their_mean_size": 9.8}, "PBEsol against r²SCAN": {"on_each_member's_sign": {"agree": 2, "disagree": 0}, "on_each_pair's_order": {"agree": 1, "disagree": 0}, "mean_difference": 0.155, "mean_absolute_difference_as_percent_of_the_mean_size": 0.0, "mean_absolute_difference_in_changes_between_members_as_percent_of_their_mean_size": 8.2}}}, {"quantity": "shift from free Hf(OMe)4's O bonded to C and Hf, in eV", "methods_and_checks": ["Plane-wave PAW DFT in VASP 6.6.1, as the difference of total energies with and without a core hole, corrected on a surface for the hole's periodic images. Each functional takes the same structure, which r²SCAN+rVV10 in our DFT code relaxed, mostly from a learned potential's proposal. Each element's binding energies are tied to one measured line, so the functionals' agreement on their size shows little, and it's their changes between members that test them. The runs have a frozen core, and on our test molecules r²SCAN's 2p shifts of Al, Si, P and S were on average 6 to 7% larger than all-electron PySCF's, by up to 0.6 eV, and some metals' were off by as large a share or more. A small shift whose initial- and final-state parts nearly cancel can be off by a larger one. A member with unlike atoms of an element gives the sort that its note names. Unless the quantity names an element, that atom can be of another element from one member to the next, as the one that binds comes first. Outside metals each face has its own zero, its vacuum level, so a change of binding energy between faces includes that of their potentials, and spectra wouldn't show it as it stands. Members can differ in their site and coverage, and their own records have the known errors."], "members": [{"member": "Mo(110), with half a layer of O in threefold hollows (2×1)", "note": "1s of O in Hf(OMe)4, bonded to C and Hf, and to 2 Mo of the surface; counted from free Hf(OMe)4's O bonded to C and Hf; its sort is unchecked against measurements", "r²SCAN": -0.33, "RPBE": -0.42, "PBEsol": -0.25}, {"member": "Ru(0001), with a quarter layer of O in hcp hollows (2×2)", "note": "1s of O in Hf(OMe)4, bonded to C and Hf, and to Ru of the surface; counted from free Hf(OMe)4's O bonded to C and Hf; its sort is unchecked against measurements", "r²SCAN": -0.82, "RPBE": -0.86, "PBEsol": -0.66}], "agreement": {"margin": 0.1, "all methods": {"on_each_member's_sign": {"agree": 2, "disagree": 0}, "on_each_pair's_order": {"agree": 1, "disagree": 0}}, "RPBE against r²SCAN": {"on_each_member's_sign": {"agree": 2, "disagree": 0}, "on_each_pair's_order": {"agree": 1, "disagree": 0}, "mean_difference": -0.065, "mean_absolute_difference_as_percent_of_the_mean_size": 11.3, "mean_absolute_difference_in_changes_between_members_as_percent_of_their_mean_size": 10.2}, "PBEsol against r²SCAN": {"on_each_member's_sign": {"agree": 2, "disagree": 0}, "on_each_pair's_order": {"agree": 1, "disagree": 0}, "mean_difference": 0.12, "mean_absolute_difference_as_percent_of_the_mean_size": 20.9, "mean_absolute_difference_in_changes_between_members_as_percent_of_their_mean_size": 16.3}}}, {"quantity": "C 1s binding energy from the Fermi level, in eV", "methods_and_checks": ["Plane-wave PAW DFT in VASP 6.6.1, as the difference of total energies with and without a core hole, corrected on a surface for the hole's periodic images. Each functional takes the same structure, which r²SCAN+rVV10 in our DFT code relaxed, mostly from a learned potential's proposal. Each element's binding energies are tied to one measured line, so the functionals' agreement on their size shows little, and it's their changes between members that test them. The runs have a frozen core, and on our test molecules r²SCAN's 2p shifts of Al, Si, P and S were on average 6 to 7% larger than all-electron PySCF's, by up to 0.6 eV, and some metals' were off by as large a share or more. A small shift whose initial- and final-state parts nearly cancel can be off by a larger one. A member with unlike atoms of an element gives the sort that its note names. Unless the quantity names an element, that atom can be of another element from one member to the next, as the one that binds comes first. Outside metals each face has its own zero, its vacuum level, so a change of binding energy between faces includes that of their potentials, and spectra wouldn't show it as it stands. Members can differ in their site and coverage, and their own records have the known errors."], "members": [{"member": "Mo(110), with half a layer of O in threefold hollows (2×1)", "note": "1s of C in Hf(OMe)4, bonded to 3 H and O; the mean of 2 at 286.43 and 2 at 285.82 in r²SCAN; its own record has a doubt; its sort is unchecked against measurements. With a hole in every cell the work function is under 2 eV, so the species probably draws too many electrons.", "r²SCAN": 286.12, "RPBE": 286.16, "PBEsol": 286.06}, {"member": "Ru(0001), with a quarter layer of O in hcp hollows (2×2)", "note": "1s of C in Hf(OMe)4, bonded to 3 H and O; its sort is unchecked against measurements", "r²SCAN": 285.84, "RPBE": 285.86, "PBEsol": 285.75}], "agreement": {"margin": 0.1, "all methods": {"on_each_member's_sign": {"agree": 2, "disagree": 0}, "on_each_pair's_order": {"agree": 1, "disagree": 0}}, "RPBE against r²SCAN": {"on_each_member's_sign": {"agree": 2, "disagree": 0}, "on_each_pair's_order": {"agree": 1, "disagree": 0}, "mean_difference": 0.03, "mean_absolute_difference_as_percent_of_the_mean_size": 0.0, "mean_absolute_difference_in_changes_between_members_as_percent_of_their_mean_size": 7.1}, "PBEsol against r²SCAN": {"on_each_member's_sign": {"agree": 2, "disagree": 0}, "on_each_pair's_order": {"agree": 1, "disagree": 0}, "mean_difference": -0.075, "mean_absolute_difference_as_percent_of_the_mean_size": 0.0, "mean_absolute_difference_in_changes_between_members_as_percent_of_their_mean_size": 10.7}}}, {"quantity": "shift from free Hf(OMe)4's C bonded to 3 H and O, in eV", "methods_and_checks": ["Plane-wave PAW DFT in VASP 6.6.1, as the difference of total energies with and without a core hole, corrected on a surface for the hole's periodic images. Each functional takes the same structure, which r²SCAN+rVV10 in our DFT code relaxed, mostly from a learned potential's proposal. Each element's binding energies are tied to one measured line, so the functionals' agreement on their size shows little, and it's their changes between members that test them. The runs have a frozen core, and on our test molecules r²SCAN's 2p shifts of Al, Si, P and S were on average 6 to 7% larger than all-electron PySCF's, by up to 0.6 eV, and some metals' were off by as large a share or more. A small shift whose initial- and final-state parts nearly cancel can be off by a larger one. A member with unlike atoms of an element gives the sort that its note names. Unless the quantity names an element, that atom can be of another element from one member to the next, as the one that binds comes first. Outside metals each face has its own zero, its vacuum level, so a change of binding energy between faces includes that of their potentials, and spectra wouldn't show it as it stands. Members can differ in their site and coverage, and their own records have the known errors."], "members": [{"member": "Mo(110), with half a layer of O in threefold hollows (2×1)", "note": "1s of C in Hf(OMe)4, bonded to 3 H and O; the mean of 2 at -0.46 and 2 at -1.06 in r²SCAN; counted from free Hf(OMe)4's C bonded to 3 H and O; its own record has a doubt; its sort is unchecked against measurements. With a hole in every cell the work function is under 2 eV, so the species probably draws too many electrons.", "r²SCAN": -0.76, "RPBE": -0.81, "PBEsol": -0.72}, {"member": "Ru(0001), with a quarter layer of O in hcp hollows (2×2)", "note": "1s of C in Hf(OMe)4, bonded to 3 H and O; counted from free Hf(OMe)4's C bonded to 3 H and O; its sort is unchecked against measurements", "r²SCAN": -0.93, "RPBE": -0.99, "PBEsol": -0.89}], "agreement": {"margin": 0.1, "all methods": {"on_each_member's_sign": {"agree": 2, "disagree": 0}, "on_each_pair's_order": {"agree": 1, "disagree": 0}}, "RPBE against r²SCAN": {"on_each_member's_sign": {"agree": 2, "disagree": 0}, "on_each_pair's_order": {"agree": 1, "disagree": 0}, "mean_difference": -0.055, "mean_absolute_difference_as_percent_of_the_mean_size": 6.5, "mean_absolute_difference_in_changes_between_members_as_percent_of_their_mean_size": 5.9}, "PBEsol against r²SCAN": {"on_each_member's_sign": {"agree": 2, "disagree": 0}, "on_each_pair's_order": {"agree": 1, "disagree": 0}, "mean_difference": 0.04, "mean_absolute_difference_as_percent_of_the_mean_size": 4.7, "mean_absolute_difference_in_changes_between_members_as_percent_of_their_mean_size": 0.0}}}, {"quantity": "shift from the substrate's own line, of a surface atom that the species has changed, in eV", "methods_and_checks": ["Plane-wave PAW DFT in VASP 6.6.1, as the difference of total energies with and without a core hole, corrected on a surface for the hole's periodic images. Each functional takes the same structure, which r²SCAN+rVV10 in our DFT code relaxed, mostly from a learned potential's proposal. Each element's binding energies are tied to one measured line, so the functionals' agreement on their size shows little, and it's their changes between members that test them. The runs have a frozen core, and on our test molecules r²SCAN's 2p shifts of Al, Si, P and S were on average 6 to 7% larger than all-electron PySCF's, by up to 0.6 eV, and some metals' were off by as large a share or more. A small shift whose initial- and final-state parts nearly cancel can be off by a larger one. A member with unlike atoms of an element gives the sort that its note names. Unless the quantity names an element, that atom can be of another element from one member to the next, as the one that binds comes first. Outside metals each face has its own zero, its vacuum level, so a change of binding energy between faces includes that of their potentials, and spectra wouldn't show it as it stands. Members can differ in their site and coverage, and their own records have the known errors."], "members": [{"member": "Mo(110), with half a layer of O in threefold hollows (2×1)", "note": "3d5/2 of surface Mo bonded to O and 10 Mo, and to O of the species; its sort is unchecked against measurements", "r²SCAN": 0.27, "RPBE": 0.22, "PBEsol": 0.22}, {"member": "Ru(0001), with a quarter layer of O in hcp hollows (2×2)", "note": "3d5/2 of surface Ru bonded to 9 Ru, and to O of the species; its sort is unchecked against measurements", "r²SCAN": -0.23, "RPBE": -0.21, "PBEsol": -0.18}], "agreement": {"margin": 0.1, "all methods": {"on_each_member's_sign": {"agree": 2, "disagree": 0}, "on_each_pair's_order": {"agree": 1, "disagree": 0}}, "RPBE against r²SCAN": {"on_each_member's_sign": {"agree": 2, "disagree": 0}, "on_each_pair's_order": {"agree": 1, "disagree": 0}, "mean_difference": -0.015, "mean_absolute_difference_as_percent_of_the_mean_size": 14.0, "mean_absolute_difference_in_changes_between_members_as_percent_of_their_mean_size": 14.0}, "PBEsol against r²SCAN": {"on_each_member's_sign": {"agree": 2, "disagree": 0}, "on_each_pair's_order": {"agree": 1, "disagree": 0}, "mean_difference": 0.0, "mean_absolute_difference_as_percent_of_the_mean_size": 20.0, "mean_absolute_difference_in_changes_between_members_as_percent_of_their_mean_size": 20.0}}}]}